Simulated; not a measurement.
{"series": "A free film of ZrO2, 6 layers of cations thick, with 4 in each, at its crystal's own lattice, with 2 × (H2O taken up) on each face of the cell, doped with 1 × (2 Y for Zr and 1 O vacancy) in the cell", "what_changes": "the phase and its face", "about": "These values are gathered from the members' own records, and the series may have further members that aren't given here. A pair of members is compared in the methods that have both. The methods disagree on it if two put it in opposite orders, each by more than any stated margin, and it's otherwise too close to tell if one is within that margin. Signs are counted likewise. A percentage is null where the mean size is within the margin. Agreement between methods doesn't show that they're right.", "quantities": [{"quantity": "the segregation energy from the middle to the top layer, in eV for each atom of the first-named dopant", "methods_and_checks": ["Single points, in VASP unless another code is named, on r²SCAN+rVV10 structures that the learned potential PET-MAD searched, at 0 K with static nuclei. One-shot HSE06 is HSE06's energy and levels on r²SCAN+rVV10's orbitals, without self-consistency. Each member is in the lowest form that was found to keep its phase and its dopants' depth, and their sites in those needn't be alike. r²SCAN+rVV10's segregation energies, against 4 estimated from annealed surfaces (Y in ZrO2 and Al2O3, Ca in MgO and Mg in Al2O3): 143% off on average (our mark is 50%), and 3 are too large in size; 4 of 4 have the right sign. This missed our marks. Their trends across dopants, and the solution energies, are unchecked. A search with twice the effort, from another seed, found a lower form, by over 0.05 eV a cell, in 3 of 35 of the dopants' depths that keep their phase. The largest gain was 1.05 eV a cell, or 70% of their mean solution energy."], "members": [{"member": "monoclinic (P2₁/c), (-111)", "r²SCAN+rVV10": -0.884, "r²SCAN": -0.863, "PBEsol": -0.808, "LDA": -0.829, "one-shot HSE06": -0.857}, {"member": "tetragonal (P4₂/nmc), (101)", "note": "Its record lists doubts.", "r²SCAN+rVV10": -0.66, "r²SCAN": -0.615, "PBEsol": -0.555, "LDA": -0.601, "one-shot HSE06": -0.575}], "agreement": {"margin": 0.03, "all methods": {"on_each_member's_sign": {"agree": 2, "disagree": 0}, "on_each_pair's_order": {"agree": 1, "disagree": 0}}, "r²SCAN against r²SCAN+rVV10": {"on_each_member's_sign": {"agree": 2, "disagree": 0}, "on_each_pair's_order": {"agree": 1, "disagree": 0}, "mean_difference": 0.033, "mean_absolute_difference_as_percent_of_the_mean_size": 4.3, "mean_absolute_difference_in_changes_between_members_as_percent_of_their_mean_size": 10.7}, "PBEsol against r²SCAN+rVV10": {"on_each_member's_sign": {"agree": 2, "disagree": 0}, "on_each_pair's_order": {"agree": 1, "disagree": 0}, "mean_difference": 0.0905, "mean_absolute_difference_as_percent_of_the_mean_size": 11.7, "mean_absolute_difference_in_changes_between_members_as_percent_of_their_mean_size": 12.9}, "LDA against r²SCAN+rVV10": {"on_each_member's_sign": {"agree": 2, "disagree": 0}, "on_each_pair's_order": {"agree": 1, "disagree": 0}, "mean_difference": 0.057, "mean_absolute_difference_as_percent_of_the_mean_size": 7.4, "mean_absolute_difference_in_changes_between_members_as_percent_of_their_mean_size": 1.8}, "one-shot HSE06 against r²SCAN+rVV10": {"on_each_member's_sign": {"agree": 2, "disagree": 0}, "on_each_pair's_order": {"agree": 1, "disagree": 0}, "mean_difference": 0.056, "mean_absolute_difference_as_percent_of_the_mean_size": 7.3, "mean_absolute_difference_in_changes_between_members_as_percent_of_their_mean_size": 25.9}}}, {"quantity": "the segregation energy from the middle to the second layer, in eV for each atom of the first-named dopant", "methods_and_checks": ["Single points, in VASP unless another code is named, on r²SCAN+rVV10 structures that the learned potential PET-MAD searched, at 0 K with static nuclei. One-shot HSE06 is HSE06's energy and levels on r²SCAN+rVV10's orbitals, without self-consistency. Each member is in the lowest form that was found to keep its phase and its dopants' depth, and their sites in those needn't be alike. r²SCAN+rVV10's segregation energies, against 4 estimated from annealed surfaces (Y in ZrO2 and Al2O3, Ca in MgO and Mg in Al2O3): 143% off on average (our mark is 50%), and 3 are too large in size; 4 of 4 have the right sign. This missed our marks. Their trends across dopants, and the solution energies, are unchecked. A search with twice the effort, from another seed, found a lower form, by over 0.05 eV a cell, in 3 of 35 of the dopants' depths that keep their phase. The largest gain was 1.05 eV a cell, or 70% of their mean solution energy."], "members": [{"member": "monoclinic (P2₁/c), (-111)", "r²SCAN+rVV10": -0.209, "r²SCAN": -0.208, "PBEsol": -0.213, "LDA": -0.229, "one-shot HSE06": -0.215}, {"member": "tetragonal (P4₂/nmc), (101)", "note": "Its record lists doubts.", "r²SCAN+rVV10": -0.269, "r²SCAN": -0.252, "PBEsol": -0.287, "LDA": -0.307, "one-shot HSE06": -0.263}], "agreement": {"margin": 0.03, "all methods": {"on_each_member's_sign": {"agree": 2, "disagree": 0}, "on_each_pair's_order": {"agree": 1, "disagree": 0}}, "r²SCAN against r²SCAN+rVV10": {"on_each_member's_sign": {"agree": 2, "disagree": 0}, "on_each_pair's_order": {"agree": 1, "disagree": 0}, "mean_difference": 0.009, "mean_absolute_difference_as_percent_of_the_mean_size": 3.8, "mean_absolute_difference_in_changes_between_members_as_percent_of_their_mean_size": 26.7}, "PBEsol against r²SCAN+rVV10": {"on_each_member's_sign": {"agree": 2, "disagree": 0}, "on_each_pair's_order": {"agree": 1, "disagree": 0}, "mean_difference": -0.011, "mean_absolute_difference_as_percent_of_the_mean_size": 4.6, "mean_absolute_difference_in_changes_between_members_as_percent_of_their_mean_size": 23.3}, "LDA against r²SCAN+rVV10": {"on_each_member's_sign": {"agree": 2, "disagree": 0}, "on_each_pair's_order": {"agree": 1, "disagree": 0}, "mean_difference": -0.029, "mean_absolute_difference_as_percent_of_the_mean_size": 12.1, "mean_absolute_difference_in_changes_between_members_as_percent_of_their_mean_size": 30.0}, "one-shot HSE06 against r²SCAN+rVV10": {"on_each_member's_sign": {"agree": 2, "disagree": 0}, "on_each_pair's_order": {"agree": 1, "disagree": 0}, "mean_difference": 0.0, "mean_absolute_difference_as_percent_of_the_mean_size": 2.5, "mean_absolute_difference_in_changes_between_members_as_percent_of_their_mean_size": 20.0}}}, {"quantity": "the segregation energy from the second to the top layer, in eV for each atom of the first-named dopant", "methods_and_checks": ["Single points, in VASP unless another code is named, on r²SCAN+rVV10 structures that the learned potential PET-MAD searched, at 0 K with static nuclei. One-shot HSE06 is HSE06's energy and levels on r²SCAN+rVV10's orbitals, without self-consistency. Each member is in the lowest form that was found to keep its phase and its dopants' depth, and their sites in those needn't be alike. r²SCAN+rVV10's segregation energies, against 4 estimated from annealed surfaces (Y in ZrO2 and Al2O3, Ca in MgO and Mg in Al2O3): 143% off on average (our mark is 50%), and 3 are too large in size; 4 of 4 have the right sign. This missed our marks. Their trends across dopants, and the solution energies, are unchecked. A search with twice the effort, from another seed, found a lower form, by over 0.05 eV a cell, in 3 of 35 of the dopants' depths that keep their phase. The largest gain was 1.05 eV a cell, or 70% of their mean solution energy."], "members": [{"member": "monoclinic (P2₁/c), (-111)", "r²SCAN+rVV10": -0.675, "r²SCAN": -0.654, "PBEsol": -0.595, "LDA": -0.6, "one-shot HSE06": -0.643}, {"member": "tetragonal (P4₂/nmc), (101)", "note": "Its record lists doubts.", "r²SCAN+rVV10": -0.391, "r²SCAN": -0.363, "PBEsol": -0.268, "LDA": -0.294, "one-shot HSE06": -0.311}], "agreement": {"margin": 0.03, "all methods": {"on_each_member's_sign": {"agree": 2, "disagree": 0}, "on_each_pair's_order": {"agree": 1, "disagree": 0}}, "r²SCAN against r²SCAN+rVV10": {"on_each_member's_sign": {"agree": 2, "disagree": 0}, "on_each_pair's_order": {"agree": 1, "disagree": 0}, "mean_difference": 0.0245, "mean_absolute_difference_as_percent_of_the_mean_size": 4.6, "mean_absolute_difference_in_changes_between_members_as_percent_of_their_mean_size": 2.5}, "PBEsol against r²SCAN+rVV10": {"on_each_member's_sign": {"agree": 2, "disagree": 0}, "on_each_pair's_order": {"agree": 1, "disagree": 0}, "mean_difference": 0.102, "mean_absolute_difference_as_percent_of_the_mean_size": 19.0, "mean_absolute_difference_in_changes_between_members_as_percent_of_their_mean_size": 15.1}, "LDA against r²SCAN+rVV10": {"on_each_member's_sign": {"agree": 2, "disagree": 0}, "on_each_pair's_order": {"agree": 1, "disagree": 0}, "mean_difference": 0.086, "mean_absolute_difference_as_percent_of_the_mean_size": 16.1, "mean_absolute_difference_in_changes_between_members_as_percent_of_their_mean_size": 7.7}, "one-shot HSE06 against r²SCAN+rVV10": {"on_each_member's_sign": {"agree": 2, "disagree": 0}, "on_each_pair's_order": {"agree": 1, "disagree": 0}, "mean_difference": 0.056, "mean_absolute_difference_as_percent_of_the_mean_size": 10.5, "mean_absolute_difference_in_changes_between_members_as_percent_of_their_mean_size": 16.9}}}, {"quantity": "the solution energy in the middle, against the dopants' and the host's own compounds, in eV for each atom of the first-named dopant", "methods_and_checks": ["Single points, in VASP unless another code is named, on r²SCAN+rVV10 structures that the learned potential PET-MAD searched, at 0 K with static nuclei. One-shot HSE06 is HSE06's energy and levels on r²SCAN+rVV10's orbitals, without self-consistency. Each member is in the lowest form that was found to keep its phase and its dopants' depth, and their sites in those needn't be alike. r²SCAN+rVV10's segregation energies, against 4 estimated from annealed surfaces (Y in ZrO2 and Al2O3, Ca in MgO and Mg in Al2O3): 143% off on average (our mark is 50%), and 3 are too large in size; 4 of 4 have the right sign. This missed our marks. Their trends across dopants, and the solution energies, are unchecked. A search with twice the effort, from another seed, found a lower form, by over 0.05 eV a cell, in 3 of 35 of the dopants' depths that keep their phase. The largest gain was 1.05 eV a cell, or 70% of their mean solution energy."], "members": [{"member": "monoclinic (P2₁/c), (-111)", "r²SCAN+rVV10": 0.693, "r²SCAN": 0.704, "PBEsol": 0.639, "LDA": 0.601, "one-shot HSE06": 0.686}, {"member": "tetragonal (P4₂/nmc), (101)", "note": "Its record lists doubts.", "r²SCAN+rVV10": -0.006, "r²SCAN": 0.006, "PBEsol": -0.095, "LDA": -0.194, "one-shot HSE06": -0.056}], "agreement": {"margin": 0.03, "all methods": {"on_each_member's_sign": {"agree": 1, "disagree": 0, "too_close_to_tell": 1}, "on_each_pair's_order": {"agree": 1, "disagree": 0}}, "r²SCAN against r²SCAN+rVV10": {"on_each_member's_sign": {"agree": 1, "disagree": 0, "too_close_to_tell": 1}, "on_each_pair's_order": {"agree": 1, "disagree": 0}, "mean_difference": 0.0115, "mean_absolute_difference_as_percent_of_the_mean_size": 3.3, "mean_absolute_difference_in_changes_between_members_as_percent_of_their_mean_size": 0.1}, "PBEsol against r²SCAN+rVV10": {"on_each_member's_sign": {"agree": 1, "disagree": 0, "too_close_to_tell": 1}, "on_each_pair's_order": {"agree": 1, "disagree": 0}, "mean_difference": -0.0715, "mean_absolute_difference_as_percent_of_the_mean_size": 20.5, "mean_absolute_difference_in_changes_between_members_as_percent_of_their_mean_size": 5.0}, "LDA against r²SCAN+rVV10": {"on_each_member's_sign": {"agree": 1, "disagree": 0, "too_close_to_tell": 1}, "on_each_pair's_order": {"agree": 1, "disagree": 0}, "mean_difference": -0.14, "mean_absolute_difference_as_percent_of_the_mean_size": 40.1, "mean_absolute_difference_in_changes_between_members_as_percent_of_their_mean_size": 13.7}, "one-shot HSE06 against r²SCAN+rVV10": {"on_each_member's_sign": {"agree": 1, "disagree": 0, "too_close_to_tell": 1}, "on_each_pair's_order": {"agree": 1, "disagree": 0}, "mean_difference": -0.0285, "mean_absolute_difference_as_percent_of_the_mean_size": 8.2, "mean_absolute_difference_in_changes_between_members_as_percent_of_their_mean_size": 6.2}}}, {"quantity": "the solution energy in the top layer, against the dopants' and the host's own compounds, in eV for each atom of the first-named dopant", "methods_and_checks": ["Single points, in VASP unless another code is named, on r²SCAN+rVV10 structures that the learned potential PET-MAD searched, at 0 K with static nuclei. One-shot HSE06 is HSE06's energy and levels on r²SCAN+rVV10's orbitals, without self-consistency. Each member is in the lowest form that was found to keep its phase and its dopants' depth, and their sites in those needn't be alike. r²SCAN+rVV10's segregation energies, against 4 estimated from annealed surfaces (Y in ZrO2 and Al2O3, Ca in MgO and Mg in Al2O3): 143% off on average (our mark is 50%), and 3 are too large in size; 4 of 4 have the right sign. This missed our marks. Their trends across dopants, and the solution energies, are unchecked. A search with twice the effort, from another seed, found a lower form, by over 0.05 eV a cell, in 3 of 35 of the dopants' depths that keep their phase. The largest gain was 1.05 eV a cell, or 70% of their mean solution energy."], "members": [{"member": "monoclinic (P2₁/c), (-111)", "r²SCAN+rVV10": -0.191, "r²SCAN": -0.158, "PBEsol": -0.169, "LDA": -0.228, "one-shot HSE06": -0.171}, {"member": "tetragonal (P4₂/nmc), (101)", "note": "Its record lists doubts.", "r²SCAN+rVV10": -0.667, "r²SCAN": -0.609, "PBEsol": -0.65, "LDA": -0.795, "one-shot HSE06": -0.631}], "agreement": {"margin": 0.03, "all methods": {"on_each_member's_sign": {"agree": 2, "disagree": 0}, "on_each_pair's_order": {"agree": 1, "disagree": 0}}, "r²SCAN against r²SCAN+rVV10": {"on_each_member's_sign": {"agree": 2, "disagree": 0}, "on_each_pair's_order": {"agree": 1, "disagree": 0}, "mean_difference": 0.0455, "mean_absolute_difference_as_percent_of_the_mean_size": 10.6, "mean_absolute_difference_in_changes_between_members_as_percent_of_their_mean_size": 5.3}, "PBEsol against r²SCAN+rVV10": {"on_each_member's_sign": {"agree": 2, "disagree": 0}, "on_each_pair's_order": {"agree": 1, "disagree": 0}, "mean_difference": 0.0195, "mean_absolute_difference_as_percent_of_the_mean_size": 4.5, "mean_absolute_difference_in_changes_between_members_as_percent_of_their_mean_size": 1.1}, "LDA against r²SCAN+rVV10": {"on_each_member's_sign": {"agree": 2, "disagree": 0}, "on_each_pair's_order": {"agree": 1, "disagree": 0}, "mean_difference": -0.0825, "mean_absolute_difference_as_percent_of_the_mean_size": 19.2, "mean_absolute_difference_in_changes_between_members_as_percent_of_their_mean_size": 19.1}, "one-shot HSE06 against r²SCAN+rVV10": {"on_each_member's_sign": {"agree": 2, "disagree": 0}, "on_each_pair's_order": {"agree": 1, "disagree": 0}, "mean_difference": 0.028, "mean_absolute_difference_as_percent_of_the_mean_size": 6.5, "mean_absolute_difference_in_changes_between_members_as_percent_of_their_mean_size": 3.4}}}, {"quantity": "the change in the top's vacuum level over the bottom's, with the dopants in the top layer, in eV", "methods_and_checks": ["Single points, in VASP unless another code is named, on r²SCAN+rVV10 structures that the learned potential PET-MAD searched, at 0 K with static nuclei. One-shot HSE06 is HSE06's energy and levels on r²SCAN+rVV10's orbitals, without self-consistency. Each member is in the lowest form that was found to keep its phase and its dopants' depth, and their sites in those needn't be alike. It hasn't been checked against measurements. A search with twice the effort, from another seed, found a lower form, by over 0.05 eV a cell, in 3 of 35 of the dopants' depths that keep their phase. The largest gain was 1.05 eV a cell, or 70% of their mean solution energy. With hydrogen on the faces, the levels depend on which of several nearly tied arrangements is lowest. In 33 of our first 94 watered films with several forms, those within 0.1 eV of each other differed by over 0.5 eV in the vacuum's step, and by up to 1.9 eV, or 30% of an ionisation energy. A doped film often has several nearly tied forms, and which is lowest can change the vacuum's step by 1 eV, or as much as its whole size."], "members": [{"member": "monoclinic (P2₁/c), (-111)", "r²SCAN+rVV10": -1.45, "r²SCAN": -1.46, "PBEsol": -1.4, "LDA": -1.41}, {"member": "tetragonal (P4₂/nmc), (101)", "note": "Its record lists doubts.", "r²SCAN+rVV10": -1.2, "r²SCAN": -1.2, "PBEsol": -1.12, "LDA": -1.13}], "agreement": {"margin": 0.05, "all methods": {"on_each_member's_sign": {"agree": 2, "disagree": 0}, "on_each_pair's_order": {"agree": 1, "disagree": 0}}, "r²SCAN against r²SCAN+rVV10": {"on_each_member's_sign": {"agree": 2, "disagree": 0}, "on_each_pair's_order": {"agree": 1, "disagree": 0}, "mean_difference": -0.005, "mean_absolute_difference_as_percent_of_the_mean_size": 0.4, "mean_absolute_difference_in_changes_between_members_as_percent_of_their_mean_size": 4.0}, "PBEsol against r²SCAN+rVV10": {"on_each_member's_sign": {"agree": 2, "disagree": 0}, "on_each_pair's_order": {"agree": 1, "disagree": 0}, "mean_difference": 0.065, "mean_absolute_difference_as_percent_of_the_mean_size": 4.9, "mean_absolute_difference_in_changes_between_members_as_percent_of_their_mean_size": 12.0}, "LDA against r²SCAN+rVV10": {"on_each_member's_sign": {"agree": 2, "disagree": 0}, "on_each_pair's_order": {"agree": 1, "disagree": 0}, "mean_difference": 0.055, "mean_absolute_difference_as_percent_of_the_mean_size": 4.2, "mean_absolute_difference_in_changes_between_members_as_percent_of_their_mean_size": 12.0}}}]}